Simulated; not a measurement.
{"subject": "Diffusion of one F adatom on bare CoSi₂(111), ending in a Si–Co–Si trilayer", "series": ["Adatoms on bare CoSi₂(111), ending in a Si–Co–Si trilayer, in which the adatom changes", "F adatoms on bare faces of compounds and semiconductors, in which the substrate changes"], "substrate": "The cell has Co₂₇Si₅₄ and one adatom, in 11.26 × 11.26 Å at 120°, and is 23.1 Å high. The slab was cut from the bulk crystal, with 3 Si–Co–Si trilayers. The lowest is held at the bulk's places. Its lattice constants are r²SCAN+rVV10's. The clean slab was relaxed in each semilocal method, also from one random shake, which found nothing lower by over 0.02 eV.", "method": {"r²SCAN+rVV10": "Plane-wave PAW in the DFT code, with a cutoff of 570 eV (the middle of a smooth one), 3 × 3 k-points centred on Γ, Gaussian smearing of 0.15 eV extrapolated to zero, and a dipole correction. Sites and saddles were run without spin, unless a test of each found a lower magnetic state. Each site and saddle is converged to 0.03 eV/Å on DFT's own forces, and each saddle's DFT curvature along its path is negative or nearly zero, unless a doubt says otherwise. Forces had an SCF tolerance of 1e-6 eV an atom, which is looser than the default. Each energy had the default, and the program's search for lower electronic states.", "rev-vdW-DF2": "Converged in the same way in the same cell, with a cutoff of 510 eV. Its points began at r²SCAN+rVV10's, and it had no search of its own for other sites or paths.", "RPBE": "Converged in the same way in the same cell, with a cutoff of 510 eV. Its points began at r²SCAN+rVV10's, and it had no search of its own for other sites or paths.", "search": "The learned potential PET-MAD-S v1.6.0, corrected to this case's 11 r²SCAN+rVV10 points, proposed the structures. From 7 unlike places it found 1 site and traced 1 path between sites. Exchange with the surface's atoms isn't covered. Every energy here is DFT's, but which sites a saddle joins, and the stability of each point in other directions, rest on that corrected potential.", "left_out": "The energies have no zero-point or thermal part, and no spin–orbit coupling. The cell is neutral, and the surface has no defects but those named."}, "known_errors": ["Against 87 measured barriers on flat faces, mostly of metals, r²SCAN+rVV10's median error is 26% (0.08 eV), more often too high than too low, which misses our mark of 20%. Between cases that share an adatom or a substrate and differ by over 0.1 eV, it has the right order in 169 of 186 pairs, with a mean error of 47% of the mean difference. The measurements have errors too, and those of different laboratories sometimes differ severalfold. Only 9 of them aren't on metals (Ge(001), Si(001), TiO2(110), graphene), and there the median error is 31% (0.09 eV), or 26% in PBEsol.", "Against 26 measured adsorption energies of metal atoms, nearly all on metals, r²SCAN+rVV10's median error is 26% (0.53 eV; always guessing the measured median gives 15%), and it binds too strongly in 21. That misses our mark of 10%.", "A harder search from other starts, begun on another potential, was made for 19 random cases of this sort (4 slower ones, on the less symmetric faces above all, had not ended, and may do worse). It changed 1 of 18 barriers by over 0.03 eV (+0.12 eV), and 3 more had a value in only one of the searches. Rearranged structures are only met by chance, and it met one over 0.1 eV below the usual search's lowest in 4 of those cases. In one its lowest site was 0.1 eV (3%) lower.", "Thicker or wider slabs of this sort weren't tried with an adatom."], "meanings": "An adsorption energy is from the clean slab and the free atom, and is negative where the atom binds. A barrier for hopping is the highest saddle on the lowest route that was found from the adatom's lowest site to a copy of it, less that site's energy. A structure counts as rearranged, and not as a site, if an atom of the slab has left its place, or if the adatom lies over 2 Å below where it would touch the slab from above (by covalent radii).", "energies_eV": {"barrier for hopping, in the easiest direction": {"r²SCAN+rVV10": 1.294, "rev-vdW-DF2": 1.106, "RPBE": 1.113}, "adsorption energy": {"r²SCAN+rVV10": -4.886, "rev-vdW-DF2": -4.89, "RPBE": -4.414}}, "agreement_between_methods": ["The barrier for hopping spans 0.188 eV among these 3 methods, or 16% of their mean size.", "The adsorption energy spans 0.476 eV among these 3 methods, or 10% of their mean size.", "They agree on the sign of each energy that more than one of them gives."], "rates_per_second": {"about": "At 25, 100, 250 and 400 °C, for crossing one copy of that saddle from the site that its barrier counts from, by transition-state theory with no tunnelling or recrossing. Every method takes r²SCAN+rVV10's prefactors, which treat the adatom alone, on a held slab, as a quantum harmonic oscillator. The prefactors haven't been checked against measurements, and an error of 0.1 eV in a barrier changes a rate 49-fold at 25 °C and 5.6-fold at 400 °C.", "hopping, in the easiest direction": {"prefactor": "7.0e12, 6.5e12, 6.0e12, 5.8e12 (from vibrations of 3.7, 3.7 and 19.5 THz at the site, and 3.9 and 12.1 THz across the saddle)", "r²SCAN+rVV10": "9.4e-10, 2.2e-5, 2.0e0, 1.2e3", "rev-vdW-DF2": "1.4e-6, 7.4e-3, 1.3e2, 3.0e4", "RPBE": "1.1e-6, 6.0e-3, 1.1e2, 2.7e4", "fastest_over_slowest": "1.5e3, 3.5e2, 65, 26"}}, "routes_in_r²SCAN+rVV10": {"barrier for hopping, in the easiest direction": "Routes of this height span the whole plane. On the corrected potential one of them has 1 move, of 3.8 Å, and advances by (1.9, -3.2) Å."}, "sites_and_saddles_in_r²SCAN+rVV10": {"lowest site": {"nearest_neighbours_A": "1 Si at 1.61", "height_over_the_clean_slab's_outermost_atom_A": 1.53, "most_displaced_atom_of_the_slab": "Co, by 0.15 Å", "adatom's_Bader_charge_e": -0.87, "adatom's_Hirshfeld_moment_muB": 0.0, "change_in_the_work_function_eV": 0.13, "atoms_around_the_adatom_A": "F 0.00 0.00 0.00; Si 0.00 0.00 -1.61; Co 0.00 -2.19 -2.34; Co 1.90 1.10 -2.34; Co -1.90 1.10 -2.34; Si 1.89 -1.09 -2.98; Si 0.00 2.18 -2.98; Si -1.89 -1.09 -2.98; Si 3.76 0.01 -1.57; Si 1.87 -3.26 -1.57; Si -1.87 -3.26 -1.57; Si -1.89 3.25 -1.57; Si -3.76 0.01 -1.57; Si 1.89 3.25 -1.57"}, "saddle of the hop": {"energy_over_the_lowest_site_eV": 1.294, "nearest_neighbours_A": "1 Co at 1.93", "height_over_the_clean_slab's_outermost_atom_A": 1.27, "most_displaced_atom_of_the_slab": "Co, by 0.12 Å", "adatom's_Bader_charge_e": -0.71, "adatom's_Hirshfeld_moment_muB": 0.0, "change_in_the_work_function_eV": 0.14, "adatom's_rough_share_of_the_motion_along_the_path": 0.83, "atoms_around_the_adatom_A": "F 0.00 0.00 0.00; Co 0.56 -0.32 -1.82; Si -1.44 -1.42 -1.23; Si 0.51 1.96 -1.23; Si -1.33 0.77 -2.74; Si 2.51 -1.45 -1.30; Si 2.41 0.76 -2.74; Si 0.54 -2.46 -2.74; Co -3.21 -0.30 -1.95; Co -1.34 2.93 -1.95; Si -3.23 1.86 -1.27"}}, "clean_surface": {"work_function_eV": {"r²SCAN+rVV10": 5.36, "rev-vdW-DF2": 5.28, "RPBE": 5.04}}, "free_atom": {"moment_muB": {"r²SCAN+rVV10": 1.0, "rev-vdW-DF2": 1.0, "RPBE": 1.0}}, "run_times": ["r²SCAN+rVV10 relaxation of a clean slab (81 atoms): 831 s on 16 vCPUs (AMD EPYC).", "search for sites and paths on the learned potential PET-MAD-S v1.6.0 (82 atoms): 70 s on 8 vCPUs (Intel Xeon).", "r²SCAN+rVV10 single points that steer the search in the DFT code, 2 runs (82 atoms): 12 to 19 s each on one H100.", "search for sites and paths on the learned potential PET-MAD-S v1.6.0, corrected to the DFT points so far, 2 runs (82 atoms): 219 to 296 s each on 8 vCPUs (AMD EPYC, Intel Xeon).", "r²SCAN+rVV10 points that settle a minimum, and its search for lower states, in the DFT code (82 atoms): 48 s on one H100.", "r²SCAN+rVV10 points that settle a saddle, and its search for lower states, in the DFT code (82 atoms): 59 s on one H100.", "r²SCAN+rVV10 single point of a clean slab, with the search for lower states, in the DFT code (81 atoms): 855 s on 16 vCPUs (Intel Xeon).", "r²SCAN+rVV10 states of a free atom in the DFT code (1 atoms): 36 s on 8 vCPUs (AMD EPYC).", "r²SCAN+rVV10 single points for the adatom's vibrations in the DFT code, 2 runs (82 atoms): 22 to 27 s each on one H100.", "rev-vdW-DF2 relaxation of a clean slab, 2 runs (81 atoms): 42 to 301 s each on 16 vCPUs (AMD EPYC).", "rev-vdW-DF2 single point of a clean slab, with the search for lower states, in the DFT code (81 atoms): 19 s on one H100.", "rev-vdW-DF2 states of a free atom in the DFT code (1 atoms): 24 s on 8 vCPUs (AMD EPYC).", "rev-vdW-DF2 points that settle a minimum, and its search for lower states, in the DFT code (82 atoms): 38 s on one H100.", "rev-vdW-DF2 points that settle a saddle, and its search for lower states, in the DFT code (82 atoms): 62 s on one H100.", "RPBE relaxation of a clean slab, 2 runs (81 atoms): 31 to 265 s each on 16 vCPUs (AMD EPYC, Intel Xeon).", "RPBE single point of a clean slab, with the search for lower states, in the DFT code (81 atoms): 18 s on one H100.", "RPBE states of a free atom in the DFT code (1 atoms): 22 s on 8 vCPUs (AMD EPYC 9755).", "RPBE points that settle a minimum, and its search for lower states, in the DFT code (82 atoms): 32 s on one H100.", "RPBE points that settle a saddle, and its search for lower states, in the DFT code (82 atoms): 34 s on one H100."]}